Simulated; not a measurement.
{"formula": "Na2MgHfO4", "space_group": "P2/m", "property": "refractive index and optical absorption", "method": {"name": "r²SCAN by independent particles, moved to HSE06's gap, without excitons, local fields, phonons or spin–orbit coupling", "program": "our DFT code", "known_error": "In our tests on 54 crystals with direct gaps over 1.2 eV, it missed the refractive index measured below the gap by 3% on average, while Abbe numbers were about a quarter too high, and absorption near the edge was often only half the measured."}, "notes": ["The remaining notes are on the crystal's structure and ground state.", "The gap in r²SCAN is typically 20 to 30% too narrow, by our tests."], "structure": {"cell": {"a": 5.396, "b": 3.154, "c": 5.695, "beta": 108.44}, "sites": [["Na", "1a", 0, 0, 0], ["Na", "1e", 0.5, 0.5, 0], ["Mg", "1f", 0, 0.5, 0.5], ["Hf", "1g", 0.5, 0, 0.5], ["O", "2m", 0.2418, 0, 0.7017], ["O", "2n", 0.2728, 0.5, 0.2922]], "relaxed_in": "r²SCAN", "starting_structure": "a calculated one, made by putting other elements into a structure from the Materials Project or the Crystallography Open Database and relaxing it with the learned potential PET-OMat"}, "values": {"refractive_index_at_long_wavelengths": 1.78, "electronic_permittivity": 3.17, "refractive_index_at_589_nm": 1.81, "refractive_index_at_589_nm_by_polarisation": {"at 38° from c": 1.75, "along b": 1.82, "at 20° from a": 1.84}, "birefringence_at_long_wavelengths": 0.091, "birefringence_at_589_nm": 0.097, "abbe_number": 47, "onset_of_direct_absorption_at_1_per_μm_eV": 5.89, "onset_above_band_gap_eV": 0.2, "onset_of_direct_absorption_at_10_per_μm_eV": 6.83, "direct_absorption_at_589_nm_per_μm": 0, "efficiency_of_an_ideal_solar_cell_0.5_μm_thick_by_direct_absorption_percent": 0.0}, "ground_state": {"method": "r²SCAN", "program": "our DFT code", "energy_above_hull_meV_per_atom": 39, "magnetic_order": "none"}, "repeats": [{"of": "an absorption spectrum", "report": ["Optical spectrum by independent particles, in VASP with r²SCAN, on the structure that r²SCAN relaxed in our DFT code, without excitons, local fields, phonons or spin–orbit coupling. It takes from our DFT code what the highest bands add to ε₁. VASP's own direct gap at our DFT code's k-point is 4.57 eV, against 4.59 in our DFT code. VASP's spectrum is moved to the first run's gaps in HSE06, which weren't repeated here. VASP's usual k-meshes left some of the spectrum's values unsettled, so they are all from a denser run.", "It gives: Kane energy of the transition across the least direct gap, 0.00 eV; photon energy at which absorption reaches 1 per μm, 5.94 eV; height of the onset of absorption above the band gap, 0.24 eV; absorption coefficient at 589 nm, 0.00 per μm; spread of the onset of absorption between polarisations, 0.73 eV; refractive index at 589 nm, 1.80; birefringence at 589 nm, 0.097; electronic permittivity by independent particles, 3.17; Abbe number, 48.0; long-wave birefringence by independent particles, 0.090; limiting solar efficiency of a film 500 nm thick, 0.0%."]}], "notes_on_the_results": {"notes": ["Every transition is moved up by 1.11 eV, which makes the least direct gap 5.70 eV, as in HSE06. That is also its band gap.", "The transition across r²SCAN's least direct gap, at Γ, is forbidden or nearly so: its Kane energy 2|p|²/m is under 0.01 eV. The first transition at that point whose mean Kane energy is 1 eV or more lies 0.65 eV higher.", "Some polarisation reaches 1 per μm at 5.82 eV, and at 6.54 eV all of them do, a spread of 0.72 eV. The first polarisation lies along b and the last nearly perpendicular to the ab plane, 90° apart. In between, the strongest absorption falls back to 1.8 per μm, at 6.34 eV.", "Up to 13 eV, the mean ε₂, smoothed by 0.1 eV, has peaks of 3.5 at 7.4 eV, 4.8 at 8.4 eV and 3.6 at 10.8 eV.", "The onsets share the error of HSE06's gap. In our tests on crystals other than halides to which it gave 4 to 6 eV, HSE06 missed 14 measured band gaps by 0.4 eV on average, nearly always too narrow, and 28 edges of absorption by as much, either way."]}, "run_times": {"this_property": ["Our DFT code, HSE06 single point with band energies (8 atoms, 54 k-points, bands at 7 k-points): 6 s on 16 vCPUs (AMD EPYC).", "Our DFT code, r²SCAN single point with independent-particle optics (8 atoms, 180 k-points, 66 bands, k·p interpolation between the k-points): 23 s on 4 vCPUs (AMD EPYC).", "Our DFT code, r²SCAN single point with independent-particle optics (8 atoms, 180 k-points, 1 k-point for the optics, 20 empty bands): 11 s on 4 vCPUs (Intel Xeon).", "Together these used 3.9 vCPU-minutes."]}}